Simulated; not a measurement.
{"formula": "Li2MoO4", "space_group": "R-3", "property": "relaxed structure and ground state", "method": {"name": "r²SCANh", "program": "dft", "in_general": "The crystal is relaxed with density functional theory in a plane-wave PAW code, using r²SCANh, a hybrid of r²SCAN with a tenth of exact exchange, with spin. DFT starts from a learned potential's guess (PET-MAD or PET-OMat) where that lies near the starting structure, and from the starting structure too where the guess goes far. A few collinear magnetic orders are tried wherever a moment survives, and the relaxation keeps the starting symmetry unless such an order lowers it. All this is at 0 K, for perfectly ordered crystals, without zero-point energy, spin–orbit coupling, a Hubbard U or long-range dispersion forces. Here r²SCAN relaxes each crystal first and searches its magnetic orders. r²SCANh then relaxes it again on a coarser k-mesh, and its energy is corrected to the usual mesh by the change that r²SCAN shows between the two. That leaves an error of about 2 meV per atom in an insulator, and up to 20 in a metal. Where both functionals give a crystal no moments and a gap of over 0.15 eV, and r²SCAN shows that the coarser mesh displaces its structure, that is corrected in the same way."}, "structure": {"cell": {"a": 14.283, "c": 9.517}, "sites": [["Li", "18f", 0.0189, 0.2114, 0.4138], ["Li", "18f", 0.0228, 0.2137, 0.085], ["Mo", "18f", 0.0191, 0.2148, 0.7494], ["O", "18f", 0.0014, 0.328, 0.7482], ["O", "18f", 0.0871, 0.2135, 0.5957], ["O", "18f", 0.0891, 0.215, 0.9024], ["O", "18f", 0.0987, 0.2089, 0.2498]], "relaxed_in": "r²SCANh", "starting_structure": "a measured one from the Crystallography Open Database", "before_relaxation": {"space_group": "R-3", "cell": {"a": 14.318, "c": 9.576}, "sites": [["Li", "18f", 0.0194, 0.2117, 0.4139], ["Li", "18f", 0.0242, 0.2136, 0.0851], ["Mo", "18f", 0.0193, 0.2151, 0.7494], ["O", "18f", 0.0019, 0.3283, 0.7487], ["O", "18f", 0.0875, 0.2138, 0.5965], ["O", "18f", 0.0889, 0.2145, 0.9019], ["O", "18f", 0.0996, 0.2098, 0.2502]]}}, "values": {"volume_Å3_per_atom": 13.35, "density_g_per_cm3": 3.09, "formation_energy_eV_per_atom": -2.307, "band_gap_eV": 5.78, "least_direct_gap_eV": 5.82, "magnetic_order": "none"}, "measured": ["Measured at 150 K: a = 14.318 Å and c = 9.576 Å (Yip et al., Dalton Transactions, 2009; COD 7024042). The relaxed volume is 1.1% smaller. In the measured cell, the relaxed fractional coordinates put every atom within 0.03 Å of its measured place."], "notes_on_the_results": {"notes": ["Relaxed Li₂MoO₄: space group R-3, 42 atoms in the primitive cell, 13.35 Å³ per atom, 3.09 g/cm³", "Neighbours: Li1 and Li2 have 4 O at 1.93 to 1.98 Å [LiO₄ tetrahedron, angles 100 to 116°]. Mo has 4 O (3 at 1.76 and 1 at 1.77 Å) [MoO₄ tetrahedron]. O1, O2, O3 and O4 have 1 Mo at 1.76 to 1.77 Å and 2 Li at 1.93 to 1.98 Å. The shortest Li–Li distance is 3.13 Å and Li–Mo 3.19 Å.", "Formation energy: −2.307 eV per atom, from bcc Li (space group Im-3m), bcc Mo (space group Im-3m) and O₂ molecules.", "Magnetism: no moments.", "r²SCAN had relaxed the crystal to 13.42 Å³ per atom.", "Band gap (r²SCANh): 5.78 eV, indirect, from Γ to a point near the zone-boundary point k = (1, 0, 0). The least direct gap is 5.82 eV, at a point near k = (0.01, 0.84, 0.02). On this structure r²SCAN's gap is 4.92 eV, and its least direct gap is 4.96 eV. Here k is in the reciprocal axes of the conventional cell."]}, "run_times": {"this_calculation": ["The learned potential PET-MAD, first guess at the structure, which DFT may not use (42 atoms): 11 s on 4 vCPUs (AMD EPYC).", "r²SCAN single point, 3 runs (42 atoms): from 11 s (3×3×3 k-mesh, spin-polarised) to 14 s (80 k-points) on 16 vCPUs, summing to 37 s.", "r²SCAN single point (42 atoms, 2×2×2 k-mesh): 9 s on 4 vCPUs (Intel Xeon).", "r²SCAN relaxation (42 atoms, 3×3×3 k-mesh, 4 steps): 9 s on 16 vCPUs (Intel Xeon).", "r²SCANh relaxation (42 atoms, 2×2×2 k-mesh, 4 steps): 44 s on 16 vCPUs (Intel Xeon).", "r²SCAN single point with band energies, 3 runs (42 atoms, 3×3×3 k-mesh): from 13 s (bands at 23 k-points) to 27 s (bands at 48 k-points) on 16 vCPUs (Intel Xeon), summing to 58 s.", "r²SCANh single point with band energies (42 atoms, 3×3×3 k-mesh, bands at 2 k-points): 88 s on 16 vCPUs (Intel Xeon).", "Together these used 64 vCPU-minutes."]}}